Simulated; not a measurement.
{"formula": "CePH", "space_group": "P6_3/mmc", "property": "electric field gradients and quadrupole couplings", "method": {"name": "r²SCAN", "program": "dft", "known_error": "In our tests on 74 crystals, 83 quadrupole couplings of various elements lay typically 10% from the measured ones, and within 25% four times in five, though small ones can be far off."}, "notes": ["The gradients are for atoms at rest. Vzz is the tensor's principal value of largest size. A coupling is the size of eQVzz/h, for the isotope's tabulated quadrupole moment Q (Stone, IAEA, INDC(NDS)-0833, 2021).", "Spin–orbit coupling is left out, which can move the gradients at and beside Ce. In our tests it moved some heavy elements' by next to nothing, and Bi's in Bi₂Se₃ by over half.", "Our tests had no ²H.", "The remaining notes are on the crystal's structure and ground state.", "r²SCAN leaves the 4f electron of trivalent Ce at the Fermi level, which can make an insulator a metal. A partly filled 4f shell has several states in r²SCAN, and a calculation can end in one that is up to 0.1 eV per atom above the lowest."], "caution": "The crystal's structure or ground state is in some doubt; see the notes after the results.", "structure": {"cell": {"a": 3.935, "c": 7.253}, "sites": [["Ce", "2c", "1/3", "2/3", 0.25], ["P", "2a", 0, 0, 0], ["H", "2d", "1/3", "2/3", 0.75]], "relaxed_in": "r²SCAN", "starting_structure": "a calculated one, made by putting other elements into a structure from the Materials Project or the Crystallography Open Database and relaxing it with the learned potential PET-OMat"}, "values": {"sites": {"Ce": {"Vzz_1e21_V_per_m2": null}, "P": {"Vzz_1e21_V_per_m2": 0.8, "asymmetry": 0.0}, "H": {"Vzz_1e21_V_per_m2": -0.48, "asymmetry": 0.0, "Vzz_axis": "along c", "isotope": "2H", "quadrupole_coupling_size_MHz": 0.033, "highest_NQR_line_MHz": 0.025}}}, "ground_state": {"method": "r²SCAN", "program": "dft", "energy_above_hull_meV_per_atom": 53, "magnetic_order": "none"}, "notes_on_the_results": {"notes": ["In 10²¹ V/m², Vzz comes out as +8.82 (asymmetry 0.00) at Ce. That isn't given as a value, since the f shell may be partly filled, and this calculation can't be relied on for which of its orbitals are filled.", "The remaining notes are on the crystal's structure and ground state.", "At its size, the gap in r²SCAN is typically 20 to 40% too narrow, by our tests, and can be under half the real one.", "Its Ce comes out tetravalent, with no moment, which is doubtful in a compound without N, O, F or Cl: in our tests Ce was trivalent in all 30 such compounds that had a gap and a measured structure, though most of their formulas ask for that. So the real crystal, if it exists, may have moments on Ce, and then a narrower gap or none, whatever the method's usual error."]}, "run_times": {"this_property": ["r²SCAN single point with electric field gradients (6 atoms, 500 k-points): 16 s on 4 vCPUs (Intel Xeon)."]}}